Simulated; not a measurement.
{"formula": "CaMg2Pd2As2", "space_group": "R-3m", "property": "optical response and colour of a metal", "method": {"name": "r²SCAN", "program": "dft", "known_error": "In our tests on 21 metals, its reflectance near 633 nm missed the measured one by 4 percentage points in the median, but by 19 to 28 in copper, TiN and AuAl₂, and in an earlier test by 38 in VN."}, "notes": ["The spectrum is that of independent particles, without local fields or spin–orbit coupling. The free electrons' damping isn't calculated, but taken as 0.1 eV. The transitions between bands are smeared by 0.1 eV, and their lifetimes, which would smooth peaks and dips, are left out.", "A reflectance is a flat surface's at normal incidence, and the colour is that of its mirror reflection in daylight. They and ε are means over polarisations. The film is free-standing and has that mean ε, and the sunlight is AM1.5G. The sphere is far smaller than the wavelength, and a value for a range is a mean over photon energy. The dip is the lowest clear local minimum from 390 to 750 nm, and its place is only rough.", "The lowest plasmon is taken as the first energy at which ε₁ rises through zero with an ε₂ under 2, or under 5 if that zero is sharp. The strongest peak of energy loss can lie far higher. Over 8 eV ε₁ often grazes zero, so the plasmon can be many eV wide, and another zero could have counted. Its energy hasn't been tested against measurement."], "values": {"unscreened_plasma_energy_of_free_electrons_eV": 3.5, "least_unscreened_plasma_energy_over_polarisations_eV": 3.41, "polarisation_of_plasmon_and_onset": "none, as they are those of the mean ε", "lowest_plasmon_eV": 14.22, "interband_onset_eV": null, "reflectance_percent": {"450 nm": 36, "550 nm": 35, "633 nm": 43, "650 nm": 43}, "permittivity_at_633_nm": {"ε1": 2.7, "ε2": 11}, "dip_in_reflectance": {"wavelength_nm": 400, "reflectance_percent": 31}, "interband_ε2": {"0.5 eV": 11, "0.75 eV": 4.0, "1 eV": 7.0, "1.25 eV": 13, "1.5 eV": 15, "2 eV": 10, "3 eV": 8.6, "5 eV": 7.9}, "colour_CIELAB": {"L*": 67, "a*": 6, "b*": 1, "C*": 6}, "sunlight_absorbed_by_an_opaque_piece_percent": 58, "daylight_through_a_10_nm_film_percent": 42, "width_of_hyperbolic_range_eV": 0.0, "absorption_of_a_small_sphere_in_water_um2_per_um3": {"400 to 700 nm": 17, "700 to 1350 nm": 6.6}, "mean_interband_ε2_from_800_to_2500_nm": 9.0}, "structure": {"cell": {"a": 4.384, "c": 23.654}, "sites": [["Ca", "3a", 0, 0, 0], ["Mg", "6c", 0, 0, 0.1368], ["Pd", "6c", 0, 0, 0.4328], ["As", "6c", 0, 0, 0.2547]], "relaxed_in": "r²SCAN", "starting_structure": "a calculated one from the Alexandria database"}, "ground_state": {"method": "r²SCAN", "program": "dft", "energy_above_hull_meV_per_atom": 115, "magnetic_order": "none"}, "notes_on_the_results": {"notes": ["The free electrons' plasma energy is 3.50 eV (3.5 across c and 3.4 along c). The mean ε₁ first rises through zero at 0.86 eV, but with an ε₂ of 5.7 that is too damped to count as a plasmon. The lowest zero that is sharp, or has little loss, is the plasmon at 14.22 eV. By axis, the lowest plasmons are: none under 8 eV (a zero at 0.90 eV is too damped) across c and 0.77 eV along c.", "Up to 8 eV, the mean ε₂ of the transitions between bands has local peaks of 15 at 1.6 eV and 11 at 4.0 eV. It is already over 1 at 0.3 eV, the lowest energy that is looked at, so no onset is given. A clear window, in which it stays under 1 just above the plasmon, is looked for only where the plasmon lies under 5 eV.", "At 633 nm, by axis, ε is 5.4 + 12i across c and −2.8 + 10i along c. Depending on the polarisation, it reflects 39% across c and 49% along c, a contrast of 10 points.", "Between 0.5 and 5 eV, a small sphere of it in water absorbs with its most prominent peak at 0.86 eV, where its cross-section for each volume is 11 μm² per μm³ and ε is −2.8 + 6.3i for the polarisation that absorbs most. By 5 eV that cross-section has risen further, to 47. The sphere's plasmon needs ε₁ near −3.5 and a small ε₂.", "From 5.53 eV to 6.15 eV, ε₁ is negative for one polarisation and positive for another, and that is the widest of several such stretches. But to count as hyperbolic it has to be larger in size than ε₂ in both, and no such range is 0.05 eV wide. Within that stretch it comes nearest at 5.76 eV, where ε is 1.4 + 7.0i across c and −0.84 + 7.3i along c."]}, "run_times": {"this_property": ["r²SCAN single point with independent-particle optics (7 atoms, 500 k-points, 103 bands, k·p interpolation between the k-points): 87 s on 4 vCPUs (Intel Xeon)."]}}